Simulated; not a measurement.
{"formula": "KNaCuF6", "space_group": "P312", "property": "electric field gradients and quadrupole couplings", "method": {"name": "r²SCAN", "program": "dft", "known_error": "In our tests on 74 crystals, none a known magnet or with a U, 83 quadrupole couplings lay typically 10% from the measured ones, but small ones can be far off, and in four salts with nearly degenerate d orbitals Fe's Mössbauer splittings were mostly 1.6 to 3 times too large."}, "notes": ["The gradients are for atoms at rest. Vzz is the tensor's principal value of largest size. A coupling is the size of eQVzz/h, for the isotope's tabulated quadrupole moment Q (Stone, IAEA, INDC(NDS)-0833, 2021).", "The remaining notes are on the crystal's structure and ground state.", "r²SCAN can choose the wrong magnetic order, or give one to a crystal that really has none."], "caution": "The crystal's structure or ground state is in some doubt; see the notes after the results.", "structure": {"cell": {"a": 5.526, "c": 5.425}, "sites": [["K", "1a", 0, 0, 0], ["Na", "1d", "1/3", "2/3", 0.5], ["Cu", "1f", "2/3", "1/3", 0.5], ["F", "6l", 0.4001, 0.0595, 0.6926]], "relaxed_in": "r²SCAN", "starting_structure": "a calculated one from the Alexandria database"}, "values": {"sites": {"K": {"Vzz_1e21_V_per_m2": -1.24, "asymmetry": 0.1, "isotope": "39K", "quadrupole_coupling_size_MHz": 1.81, "highest_NQR_line_MHz": 0.906}, "Na": {"Vzz_1e21_V_per_m2": 1.09, "asymmetry": 0.04, "isotope": "23Na", "quadrupole_coupling_size_MHz": 2.74, "highest_NQR_line_MHz": 1.37}, "Cu": {"Vzz_1e21_V_per_m2": 14.6, "asymmetry": 0.03, "Vzz_axis": "towards a neighbouring F", "isotope": "63Cu", "quadrupole_coupling_size_MHz": 77.5, "highest_NQR_line_MHz": 38.7}, "F": {"Vzz_1e21_V_per_m2": 26.7, "asymmetry": 0.06}}}, "ground_state": {"method": "r²SCAN", "program": "dft", "energy_above_hull_meV_per_atom": 39, "magnetic_order": "ferromagnetic", "kind_of_order_is_decided_in_this_method": false}, "notes_on_the_results": {"notes": ["By Löwdin's projections, Cu's d orbitals hold 8.69 electrons, and dxy + dx²−y² − (dxz + dyz)/2 − dz² is +0.33, with z along the axis of Vzz. These counts move charge from anions to cations, so they compare only between sites with like neighbours, and to about 0.03 electron. A positive imbalance makes Vzz more positive, but uneven p orbitals, which aren't counted, often outweigh it.", "The gradients are those of the magnetic state, whose order, uneven filling of the orbitals or slight distortion can give a site a gradient or an asymmetry that the structure's symmetry forbids. Where it makes a site's atoms differ, the largest is given. Vzz runs from +19.6 to +26.7 at F. An NQR line leaves out the hyperfine field of that order, which would split it.", "The remaining notes are on the crystal's structure and ground state.", "The magnetic order is undecided, since the lowest states are too close to rank with confidence.", "A distortion to a lower symmetry strains the crystal by up to 2.8% and shifts atoms by up to 0.08 Å, which is averaged out in the structure that is given.", "Without a U, the gap in r²SCAN of a compound with moments on an open d shell can be several times too narrow."]}, "run_times": {"this_property": ["r²SCAN single point with electric field gradients (9 atoms, 300 k-points, spin-polarised): 13 s on 16 vCPUs (AMD EPYC).", "r²SCAN single point (9 atoms, 300 k-points, spin-polarised): 30 s on 16 vCPUs (Intel Xeon).", "Together these used 11 vCPU-minutes."]}}